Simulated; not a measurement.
{"formula": "NaB3O5", "space_group": "P2_1/c", "property": "relaxed structure and ground state", "method": {"name": "vdW-DF2", "program": "VASP 6.6.1", "in_general": "The crystal is relaxed with density functional theory in VASP, a plane-wave PAW code, using vdW-DF2, a nonlocal van der Waals functional, with spin. DFT starts from a learned potential's guess (PET-MAD or PET-OMat) where that lies near the starting structure, and from the starting structure too where the guess goes far. A few collinear magnetic orders are tried wherever a moment survives, and the relaxation keeps the starting symmetry unless such an order lowers it. All this is at 0 K, for perfectly ordered crystals, without zero-point energy, spin–orbit coupling or a Hubbard U. VASP gives the energies, forces and stresses, and our own optimiser moves the atoms and the cell, with the stress corrected for the finite cutoff."}, "structure": {"cell": {"a": 9.052, "b": 11.212, "c": 12.21, "beta": 90.36}, "sites": [["Na", "4e", 0.0635, 0.164, 0.2127], ["Na", "4e", 0.3899, 0.0895, 0.0784], ["Na", "4e", 0.4058, 0.6314, 0.0626], ["B", "4e", 0.0136, 0.2218, 0.9172], ["B", "4e", 0.144, 0.6016, 0.464], ["B", "4e", 0.2043, 0.6189, 0.6644], ["B", "4e", 0.2473, 0.1575, 0.464], ["B", "4e", 0.2757, 0.1157, 0.6744], ["B", "4e", 0.2892, 0.5384, 0.8466], ["B", "4e", 0.3235, 0.5433, 0.311], ["B", "4e", 0.3591, 0.1676, 0.8593], ["B", "4e", 0.3624, 0.7397, 0.7881], ["O", "4e", 0.0177, 0.6739, 0.4788], ["O", "4e", 0.059, 0.6787, 0.674], ["O", "4e", 0.1129, 0.188, 0.4024], ["O", "4e", 0.1738, 0.5725, 0.3576], ["O", "4e", 0.2215, 0.519, 0.7467], ["O", "4e", 0.2201, 0.1622, 0.5809], ["O", "4e", 0.2259, 0.567, 0.5536], ["O", "4e", 0.302, 0.5029, 0.1953], ["O", "4e", 0.3094, 0.0403, 0.4304], ["O", "4e", 0.303, 0.201, 0.7572], ["O", "4e", 0.3193, 0.7132, 0.6833], ["O", "4e", 0.3514, 0.6524, 0.8699], ["O", "4e", 0.3683, 0.2518, 0.4433], ["O", "4e", 0.3986, 0.0504, 0.878], ["O", "4e", 0.4179, 0.6505, 0.3159]], "relaxed_in": "vdW-DF2", "starting_structure": "a measured one from the Crystallography Open Database", "before_relaxation": {"space_group": "P2_1/c", "cell": {"a": 8.99, "b": 11.033, "c": 12.107, "beta": 90.5}, "sites": [["Na", "4e", 0.0594, 0.161, 0.2141], ["Na", "4e", 0.3858, 0.0949, 0.0805], ["Na", "4e", 0.3992, 0.63, 0.0638], ["B", "4e", 0.0154, 0.2197, 0.9165], ["B", "4e", 0.1452, 0.6018, 0.4649], ["B", "4e", 0.2049, 0.6195, 0.6643], ["B", "4e", 0.2488, 0.1577, 0.4641], ["B", "4e", 0.2773, 0.1189, 0.6741], ["B", "4e", 0.286, 0.5403, 0.8471], ["B", "4e", 0.3214, 0.5399, 0.3115], ["B", "4e", 0.3603, 0.1726, 0.8572], ["B", "4e", 0.3601, 0.7412, 0.7882], ["O", "4e", 0.0177, 0.6729, 0.4795], ["O", "4e", 0.0598, 0.6797, 0.6742], ["O", "4e", 0.1157, 0.1913, 0.4008], ["O", "4e", 0.1735, 0.5718, 0.3593], ["O", "4e", 0.221, 0.5198, 0.7472], ["O", "4e", 0.2231, 0.1664, 0.5803], ["O", "4e", 0.2273, 0.5677, 0.5546], ["O", "4e", 0.2973, 0.5009, 0.1969], ["O", "4e", 0.3031, 0.0365, 0.4326], ["O", "4e", 0.3084, 0.2056, 0.7545], ["O", "4e", 0.3193, 0.7147, 0.6837], ["O", "4e", 0.3477, 0.6555, 0.8709], ["O", "4e", 0.3723, 0.2457, 0.4408], ["O", "4e", 0.3953, 0.0541, 0.8796], ["O", "4e", 0.4169, 0.6472, 0.3163]]}}, "values": {"volume_Å3_per_atom": 11.47, "density_g_per_cm3": 2.18, "formation_energy_eV_per_atom": -2.587, "band_gap_eV": 4.91, "least_direct_gap_eV": 4.91, "magnetic_order": "none"}, "measured": ["The calculation began from the structure of COD 2107353 (Krogh-Moe, Acta Crystallographica Section B, 1972)."], "notes_on_the_results": {"notes": ["Relaxed NaB₃O₅: space group P2_1/c, 108 atoms in the primitive cell, 11.47 Å³ per atom, 2.18 g/cm³", "Neighbours: Na1 has 7 O at 2.37 to 2.90 Å. Na2 has 6 O (5 at 2.27 to 2.53 and 1 at 2.84 Å) [1 more O at 3.18 Å]. Na3 has 6 O at 2.37 to 2.77 Å [1 more O at 3.10 Å]. B1, B2, B5, B6, B8 and B9 have 3 O at 1.35 to 1.42 Å. B3, B4 and B7 have 4 O at 1.45 to 1.54 Å. O1, O2, O3, O4, O7, O8, O11, O12 and O15 have 2 B at 1.36 to 1.51 Å (119 to 130° apart) and 1 Na at 2.27 to 2.53 Å. O5 has 2 B at 1.38 and 1.51 Å (121° apart) and 2 Na at 2.53 and 2.84 Å. O6 and O10 have 2 B at 1.35 to 1.45 Å (121 to 139° apart) and 1 Na at 2.70 to 2.90 Å. O9 and O14 have 2 B at 1.36 to 1.49 Å (118 to 137° apart) and 2 Na at 2.49 to 2.77 Å. O13 has 2 B at 1.37 and 1.54 Å (122° apart) and 2 Na at 2.43 and 2.45 Å. The shortest Na–B distance is 2.83 Å and Na–Na 3.42 Å.", "Formation energy: −2.587 eV per atom, from bcc Na (space group Im-3m), α-rhombohedral B (space group R-3m) and O₂ molecules.", "Magnetism: no moments survive from a start with parallel spins.", "Band gap (vdW-DF2): 4.91 eV, direct, at Γ."]}, "run_times": {"this_calculation": ["The learned potential PET-MAD, first guess at the structure, which DFT may not use (108 atoms): 37 s on 4 vCPUs (Intel Xeon).", "VASP, vdW-DF2 single point, 2 runs (108 atoms): 21 min (16 k-points) and 43 min (4 k-points, spin-polarised, light settings) on 32 vCPUs (AMD EPYC).", "The learned potential PET-OMat, finite-difference Hessian to precondition DFT's relaxation (108 atoms): 80 s on 4 vCPUs (AMD EPYC).", "VASP, vdW-DF2 relaxation (108 atoms, 4 k-points, 5 steps): 34 min on 32 vCPUs (AMD EPYC).", "VASP, vdW-DF2 single point with band energies (108 atoms, 12 k-points, bands at 61 k-points): 74 min on 32 vCPUs (Intel Xeon).", "Together these used 92 vCPU-hours."]}}